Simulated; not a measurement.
{"formula": "Cu2CoSnS4", "space_group": "I-42m", "property": "the optical frequencies, with the atoms that move in each", "method": {"name": "lattice dynamics at Γ, starting from the crystal as relaxed in BLYP", "program": "our DFT code", "run_in": "BLYP", "as_run": ["Our DFT code calculated the vibrations at Γ by perturbation theory in BLYP, for the relaxed crystal, in its magnetic order and averaged over that order's domains."], "in_general": "The harmonic frequencies at the zone centre of the primitive cell are calculated in the ground state's own method and magnetic order, for a metal or an insulator. They leave out the longitudinal shift, anharmonicity and the rest of the zone, so they can't show that a crystal is stable. Against 15 or more crystals' measurements, r²SCAN's and HSE06's highest frequency was typically 2 or 3% off, more if soft. Our DFT code gives the force constants, or VASP the forces on displaced atoms, from which our own scripts take them. The scripts impose the crystal's symmetry and the acoustic sum rule, and find the modes.", "caveats": ["The ground state's runs didn't search the filling of the open d or f shell, so a state of lower energy, perhaps with a gap, may have been missed."]}, "notes": ["Our DFT code calculated the vibrations at Γ by perturbation theory in BLYP, for the relaxed crystal, in its magnetic order and averaged over that order's domains."], "structure": {"cell": {"a": 5.533, "c": 10.999}, "sites": [["Cu", "4d", 0, 0.5, 0.25], ["Co", "2a", 0, 0, 0], ["Sn", "2b", 0, 0, 0.5], ["S", "8i", 0.2317, 0.2317, 0.1305]], "relaxed_in": "BLYP", "starting_structure": "a measured one from the Crystallography Open Database"}, "values": {"lowest_optical_vibration_at_Γ_in_cm⁻¹": 80, "highest_vibration_at_Γ_without_the_longitudinal_shift_in_cm⁻¹": 287}, "notes_on_the_results": {"notes": ["Optical vibrations at Γ in cm⁻¹, each with the element that has the largest share of its kinetic energy: 80 (94% Cu), 82 (×2, 52% Cu), 102 (×2, 72% Cu), 106 (51% Sn), 139 (67% Cu), 150 (×2, 39% Co), 216 (×2, 76% S), 219 (100% S), 244 (100% S), 265 (94% S), 267 (×2, 81% S), 272 (56% S), 276 (100% S), 276 (×2, 81% S), 287 (87% S). In a polar crystal these are the transverse frequencies.", "Each element's frequency in cm⁻¹, if one of its atoms moved in every primitive cell, all in step, with the other atoms held, as a root mean square over sites and directions: Cu 113, Co 176, Sn 141 and S 239. The root mean square of all the frequencies at Γ, with the three acoustic ones as zero, is 195 cm⁻¹."]}, "run_times": {"this_calculation": ["Our DFT code, BLYP DFPT Γ-point phonons with their ground state (16 atoms, 288 k-points, spin-polarised): 7.0 h on 16 vCPUs (Intel Xeon)."]}}